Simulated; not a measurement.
{"formula": "Zr2NbSe4", "space_group": "C2/m", "property": "band gap", "method": {"name": "HSE06, without phonons or spin–orbit coupling", "program": "dft", "known_error": "In our tests HSE06 left no gap in two magnets that are measured to have one of about 1 eV or more."}, "notes": ["The calculation keeps the crystal's symmetry, so it could miss a gap that needs orbitals or charges to order, or atoms to pair.", "Spin–orbit coupling, which is left out, can open a gap in a partly filled 4d or 5d shell.", "The remaining notes are on the crystal's structure and ground state.", "r²SCAN can give a metal moments that are too large, or that the real one lacks, and can choose the wrong order."], "values": {"band_gap_eV": 0.0}, "structure": {"cell": {"a": 14.474, "b": 3.652, "c": 6.624, "beta": 116.9}, "sites": [["Zr", "4i", 0.2531, 0, 0.2778], ["Nb", "2a", 0, 0, 0], ["Se", "4i", 0.1143, 0, 0.4446], ["Se", "4i", 0.3729, 0, 0.0432]], "relaxed_in": "r²SCAN", "starting_structure": "a calculated one from the Alexandria database"}, "ground_state": {"method": "r²SCAN", "program": "dft", "energy_above_hull_meV_per_atom": 79, "band_gap_eV": 0.0, "magnetic_order": "antiferromagnetic"}, "run_times": {"this_property": ["HSE06 single point with band energies (14 atoms, 4×4×4 k-mesh, bands at 7 k-points, spin-polarised): 85 s on 32 vCPUs (AMD EPYC).", "PBEsol+U single point, 2 runs (14 atoms, 8 k-points, spin-polarised): 9 to 10 s each on 4 vCPUs (AMD EPYC).", "PBEsol+U search for the lowest filling of the orbitals (14 atoms, 8 k-points, spin-polarised, light settings): 10 s on 4 vCPUs (AMD EPYC).", "HSE06 single point (14 atoms, 4×4×4 k-mesh, spin-polarised): 57 s on 32 vCPUs (AMD EPYC).", "Together these used 78 vCPU-minutes."]}}